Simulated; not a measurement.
{"material": "amorphous SiO₂/largely crystalline HfO₂ with an oxide layer of B, at 3.6×10¹⁴ cations/cm²", "family": "thinner and thicker dipole layers between amorphous silica and largely crystalline hafnia", "design": {"dopant": "B", "codopant": null, "share": 50, "cations": 4}, "added_cations_1e14_per_cm2": {"B": 3.63}, "method": "Learned potentials made this structure. NEP89 quenched the two films, and PET-MAD relaxed them, and then, with every mass set to 25 u, melted the middle of the stack at 5000 K, held it at 3200 K for 4.5 ps, cooled it to 1400 K in 9 ps and then to 100 K, and relaxed it. r²SCAN at 500 eV (PAW, Γ point, dipole correction) then relaxed it for up to 12 steps, towards 0.12 eV/Å. Atoms tagged 0 stayed where the potentials put them, and those tagged 2 moved as one body. The undoped stacks' and crystalline oxides' values were calculated beforehand in the DFT code, with the same PAW files. A threshold shift is the vacuum step of a blank, which is the same stack with a layer of HfO₂, less this stack's. The blank's layer has as many cations as this one. What HSE06 adds to the blank is taken from a blank with eight. No cell was tested for whether bonds still join the silica to the hafnia.", "check_against_measurements": "At this dose the method failed its check. With La, Al and Y, mean shifts from the blank were 0.165 V off, where predicting no shift gives 0.166, though the three came out in the measured order. From the stack with no layer, which wasn't the check's zero, they were 0.05 V off. The measured values were interpolated or scaled from other doses, and the other elements and quantities are unchecked at this one. No measured shift was compared for B.", "limits": "There is no silicon channel, gate metal or fixed charge, and the layer was put at the interface by hand. The potentials have no explicit long-range electrostatics. PET-MAD's energies favour large dipoles more than r²SCAN's do, so it probably exaggerates differences between layers. The slab's free faces can set its gap. The melt's height is fixed by an assumed volume for each oxide, which the added thickness mostly repeats.", "note": "This is one small glass. Its step scatters from glass to glass by 0.6 to 1.2 V, depending on the layer, so only the mean of many is a prediction. A state's shares are as the DFT code divides it among the atoms, and another division would give other shares.", "zero_of_the_shifts": "The blank only adds HfO₂ to HfO₂, which should shift nothing, yet its vacuum step lies 0.21 ± 0.05 V from that of the stack with no layer, for an unknown cause. So the zero of these shifts is unsure by about that much, and those from the blank were mostly more negative than the measured ones. This layer's mean shift is negative from the blank and positive from the stack with no layer, so the calculation doesn't show which way it moves a threshold.", "threshold_shift_of_all_cells_V": {"mean": -0.098, "standard_error": 0.08, "cells": 127, "mean_from_the_stack_with_no_layer": 0.111}, "r2SCAN": {"vacuum_step_hafnia_less_silica_eV": -2.062, "slab_gap_eV": 4.297, "highest_filled_state_shares": {"O": 0.95, "Si": 0.02, "Hf": 0.03, "B": 0.01}, "lowest_empty_state_shares": {"O": 0.39, "Si": 0.0, "Hf": 0.61, "B": 0.0}, "threshold_shift_V": 0.733, "largest_force_left_eV_per_angstrom": 0.055, "dopants": {"B": {"effective_coordination_number": 2.7, "oxygen_bond_angstrom": 1.344, "share_of_its_oxygens_on_Si": 0.3, "share_of_its_oxygens_on_Hf": 0.6}}, "Si_O_Si_bridges": 46, "oxygens_on_one_Si": 4, "O_O_bonds": 0}, "structure_from_the_learned_potentials": {"cell_angstrom": [10.5, 10.5, 27.0], "elements": "O Si O O Si O O O Si O O O Si Si O O Si O O Si Si Si O O O O O O O Si Si O O Si O Si Si O Si O O O O O O O Si O O Si O Si O Si O Si O O O Si O O O Si O O Si Si O O O O O O Hf O O Hf O Hf O Hf O O Hf O O O O O O Hf O O Hf Hf O O Hf O Hf O O O O O O Hf Hf Hf O Hf O Hf Hf O Hf O O O O Hf O O O Hf Hf O O Hf O O O Hf O O Hf O O O Hf O O O O O B B B B O O O O", "tags": "1110100111100111100000000110110111001101000010001111101001101001000010112221222212112121221121211111221121111122211211221122122112221211122212211111111111", "positions_angstrom": [[0.7, 8.637, 12.056], [9.863, 9.529, 11.91], [5.959, 6.138, 8.888], [5.727, 4.44, 7.098], [3.993, 7.483, 13.172], [9.86, 3.636, 5.699], [4.069, 10.345, 7.437], [7.292, 7.883, 10.194], [0.693, 1.757, 11.61], [6.778, 3.797, 9.411], [5.359, 7.711, 12.246], [3.89, 1.062, 5.095], [5.192, 7.603, 5.883], [6.115, 1.081, 10.604], [0.877, 4.719, 9.723], [3.23, 5.773, 8.945], [1.618, 5.999, 9.02], [2.062, 2.992, 5.447], [9.553, 6.292, 5.857], [6.739, 4.906, 8.256], [4.602, 10.347, 5.892], [10.162, 10.208, 6.324], [0.714, 2.523, 7.635], [4.682, 3.587, 5.01], [3.867, 2.398, 7.353], [8.833, 8.992, 13.051], [2.255, 1.86, 11.972], [0.279, 1.008, 5.527], [8.939, 2.354, 8.879], [8.41, 8.604, 9.227], [3.622, 2.554, 5.734], [1.369, 7.275, 9.977], [4.931, 1.785, 11.479], [5.842, 8.384, 10.824], [6.201, 0.14, 6.06], [4.479, 6.776, 8.726], [1.29, 7.224, 11.599], [0.588, 1.44, 10.034], [4.22, 1.172, 8.379], [3.247, 0.977, 9.672], [7.399, 4.626, 5.122], [4.439, 8.884, 5.185], [8.222, 4.952, 7.57], [5.248, 6.187, 5.088], [5.715, 1.268, 9.023], [1.017, 6.368, 7.564], [5.783, 4.693, 5.506], [9.318, 7.638, 8.192], [0.278, 5.95, 11.934], [10.463, 4.594, 11.086], [3.515, 10.173, 12.084], [3.479, 1.087, 11.29], [10.307, 0.568, 12.282], [8.778, 4.847, 6.023], [6.118, 9.998, 10.963], [7.301, 9.563, 6.562], [8.658, 9.953, 5.783], [8.729, 3.835, 13.787], [2.766, 7.044, 12.189], [10.303, 7.266, 6.948], [7.498, 1.871, 10.958], [10.142, 0.188, 7.879], [4.367, 7.405, 7.253], [8.075, 3.09, 10.027], [7.586, 9.566, 8.165], [0.325, 8.695, 6.294], [10.347, 1.604, 8.646], [0.586, 2.57, 6.019], [8.898, 4.332, 10.696], [6.732, 8.081, 6.16], [9.307, 9.402, 10.362], [4.619, 8.011, 9.793], [8.822, 9.451, 19.975], [5.322, 6.728, 20.174], [1.823, 8.202, 21.56], [7.242, 8.097, 17.776], [3.564, 1.806, 21.984], [0.069, 0.366, 20.454], [5.315, 4.199, 19.978], [0.069, 5.615, 20.461], [8.859, 5.659, 16.363], [5.324, 8.201, 21.565], [2.143, 2.408, 16.803], [7.116, 5.724, 14.199], [7.07, 0.364, 20.461], [3.598, 7.934, 18.098], [7.068, 1.804, 21.989], [7.064, 5.414, 18.357], [0.072, 9.497, 21.927], [1.82, 6.728, 20.172], [7.925, 8.185, 15.111], [8.829, 4.352, 17.901], [1.819, 1.478, 20.168], [1.714, 10.439, 16.272], [8.816, 2.951, 21.565], [1.876, 9.102, 17.8], [3.554, 0.014, 18.184], [5.256, 7.794, 16.251], [6.892, 1.288, 16.574], [3.978, 6.397, 14.357], [1.816, 2.95, 21.561], [7.075, 9.498, 21.937], [1.719, 5.258, 16.191], [10.323, 2.963, 17.709], [3.572, 7.058, 21.984], [5.4, 10.433, 16.293], [4.991, 2.401, 16.82], [5.493, 4.072, 17.831], [0.224, 1.31, 16.594], [3.643, 6.522, 16.324], [0.069, 1.803, 21.985], [3.57, 5.615, 20.459], [8.821, 6.728, 20.173], [3.566, 0.999, 16.25], [1.675, 4.092, 17.798], [8.819, 1.481, 20.172], [0.231, 6.703, 16.203], [10.373, 8.148, 17.588], [3.574, 9.5, 21.935], [0.073, 7.055, 21.988], [9.994, 2.185, 14.937], [8.795, 9.399, 17.902], [5.327, 9.448, 19.979], [5.32, 1.477, 20.175], [5.449, 5.286, 16.325], [8.823, 8.202, 21.562], [7.069, 5.613, 20.462], [0.124, 5.441, 18.329], [1.982, 7.759, 16.234], [3.569, 0.364, 20.458], [7.06, 4.246, 21.939], [1.826, 9.449, 19.974], [3.706, 8.875, 13.988], [5.316, 2.952, 21.563], [7.011, 0.123, 18.36], [0.128, 0.108, 18.361], [5.31, 9.093, 17.828], [8.811, 4.2, 19.981], [7.074, 7.054, 21.99], [1.817, 4.199, 19.978], [6.991, 6.756, 16.168], [0.062, 4.246, 21.935], [3.565, 4.249, 21.936], [7.351, 2.97, 17.633], [3.561, 5.003, 18.156], [3.566, 0.713, 14.29], [3.589, 10.126, 13.469], [8.956, 8.231, 14.211], [7.893, 4.782, 13.984], [8.78, 2.595, 14.549], [8.82, 0.35, 16.524], [7.577, 2.092, 14.882], [0.232, 3.259, 11.956], [10.1, 7.532, 14.527]]}, "structure_after_r2SCAN": {"cell_angstrom": [10.5, 10.5, 27.0], "elements": "O Si O O Si O O O Si O O O Si Si O O Si O O Si Si Si O O O O O O O Si Si O O Si O Si Si O Si O O O O O O O Si O O Si O Si O Si O Si O O O Si O O O Si O O Si Si O O O O O O Hf O O Hf O Hf O Hf O O Hf O O O O O O Hf O O Hf Hf O O Hf O Hf O O O O O O Hf Hf Hf O Hf O Hf Hf O Hf O O O O Hf O O O Hf Hf O O Hf O O O Hf O O Hf O O O Hf O O O O O B B B B O O O O", "tags": "1110100111100111100000000110110111001101000010001111101001101001000010112221222212112121221121211111221121111122211211221122122112221211122212211111111111", "positions_angstrom": [[0.761, 8.653, 12.01], [9.899, 9.511, 11.928], [5.947, 6.122, 8.9], [5.727, 4.44, 7.098], [4.096, 7.367, 13.016], [9.86, 3.636, 5.699], [4.069, 10.345, 7.437], [7.323, 7.837, 10.136], [0.711, 1.724, 11.598], [6.787, 3.801, 9.416], [5.446, 7.612, 12.113], [3.89, 1.062, 5.095], [5.192, 7.603, 5.883], [6.132, 1.056, 10.594], [0.897, 4.705, 9.692], [3.237, 5.771, 8.953], [1.627, 5.997, 9.006], [2.062, 2.992, 5.447], [9.553, 6.292, 5.857], [6.739, 4.906, 8.256], [4.602, 10.347, 5.892], [10.162, 10.208, 6.324], [0.714, 2.523, 7.635], [4.682, 3.587, 5.01], [3.867, 2.398, 7.353], [8.99, 8.968, 13.189], [2.261, 1.715, 12.0], [0.279, 1.008, 5.527], [8.936, 2.343, 8.872], [8.429, 8.607, 9.213], [3.622, 2.554, 5.734], [1.363, 7.276, 9.95], [4.928, 1.713, 11.474], [5.89, 8.369, 10.739], [6.201, 0.14, 6.06], [4.479, 6.776, 8.726], [1.309, 7.214, 11.567], [0.59, 1.414, 10.028], [4.22, 1.172, 8.379], [3.224, 1.0, 9.643], [7.399, 4.626, 5.122], [4.439, 8.884, 5.185], [8.222, 4.952, 7.57], [5.248, 6.187, 5.088], [5.715, 1.257, 9.022], [1.017, 6.368, 7.564], [5.783, 4.693, 5.506], [9.318, 7.638, 8.192], [0.289, 5.942, 11.893], [10.499, 4.576, 11.054], [3.552, 10.021, 11.904], [3.485, 1.01, 11.25], [10.288, 0.569, 12.284], [8.778, 4.847, 6.023], [6.19, 9.97, 10.934], [7.301, 9.563, 6.562], [8.658, 9.953, 5.783], [8.845, 3.918, 13.613], [2.791, 6.973, 12.124], [10.303, 7.266, 6.948], [7.5, 1.866, 10.952], [10.142, 0.188, 7.879], [4.367, 7.405, 7.253], [8.077, 3.079, 10.02], [7.586, 9.566, 8.165], [0.325, 8.695, 6.294], [10.347, 1.604, 8.646], [0.586, 2.57, 6.019], [8.932, 4.296, 10.693], [6.732, 8.081, 6.16], [9.288, 9.376, 10.406], [4.636, 8.052, 9.736], [9.184, 9.298, 19.624], [5.684, 6.575, 19.823], [2.185, 8.049, 21.209], [7.495, 7.933, 17.724], [3.926, 1.654, 21.633], [0.431, 0.213, 20.103], [5.678, 4.046, 19.626], [0.431, 5.462, 20.11], [9.228, 5.431, 16.058], [5.686, 8.049, 21.214], [2.487, 2.286, 16.457], [7.569, 6.05, 14.026], [7.432, 0.211, 20.11], [3.945, 7.823, 17.783], [7.43, 1.651, 21.638], [7.452, 5.266, 17.99], [0.434, 9.344, 21.576], [2.182, 6.575, 19.821], [8.585, 8.236, 15.479], [9.219, 4.111, 17.564], [2.181, 1.325, 19.817], [2.033, 10.316, 15.943], [9.178, 2.798, 21.214], [2.179, 8.981, 17.472], [3.897, -0.101, 17.867], [5.662, 7.63, 15.976], [7.227, 1.138, 16.196], [4.202, 6.238, 14.142], [2.179, 2.797, 21.21], [7.438, 9.345, 21.586], [2.084, 5.106, 15.909], [10.737, 2.768, 17.529], [3.934, 6.905, 21.633], [5.732, 10.291, 15.941], [5.333, 2.255, 16.509], [5.856, 3.894, 17.498], [0.548, 1.207, 16.28], [3.993, 6.393, 16.094], [0.431, 1.65, 21.634], [3.932, 5.462, 20.108], [9.183, 6.576, 19.822], [3.897, 0.874, 15.963], [2.054, 3.93, 17.483], [9.181, 1.328, 19.821], [0.591, 6.52, 16.005], [10.754, 7.977, 17.386], [3.936, 9.347, 21.584], [0.436, 6.903, 21.637], [10.212, 2.363, 14.804], [9.105, 9.211, 17.457], [5.69, 9.296, 19.628], [5.682, 1.324, 19.824], [5.836, 5.128, 16.021], [9.185, 8.049, 21.211], [7.431, 5.46, 20.111], [0.483, 5.282, 17.982], [2.312, 7.601, 15.969], [3.931, 0.211, 20.107], [7.422, 4.093, 21.588], [2.188, 9.296, 19.623], [3.846, 8.758, 13.846], [5.678, 2.799, 21.212], [7.369, -0.012, 17.985], [0.46, -0.042, 17.997], [5.65, 8.979, 17.512], [9.173, 4.048, 19.63], [7.436, 6.901, 21.638], [2.179, 4.046, 19.627], [7.365, 6.577, 16.159], [0.424, 4.093, 21.584], [3.927, 4.096, 21.584], [7.701, 2.807, 17.279], [3.938, 4.866, 17.841], [3.863, 0.614, 14.017], [3.75, 9.985, 13.272], [9.348, 8.202, 14.288], [8.198, 4.992, 13.818], [8.994, 2.651, 14.317], [9.178, 0.287, 16.182], [7.844, 1.983, 14.503], [0.33, 3.252, 11.92], [10.446, 7.402, 14.341]]}, "run_times": ["melt and quench of 2 cells with the learned potential PET-MAD, 64 runs (154 atoms): 2,157 to 5,452 s each on 4 vCPUs (AMD EPYC, Intel Xeon).", "r²SCAN relaxation, 128 runs (154 atoms): 102 to 802 s each on 16 vCPUs (AMD EPYC, Intel Xeon).", "HSE06 single point, 4 runs (154 atoms): 323 to 417 s each on 16 vCPUs (AMD EPYC)."]}